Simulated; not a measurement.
{"material": "rutile TiO₂ with 2 N for O and 1 O vacancy in 16 formula units, in the lowest arrangement found, stress-free", "wanted": "its permittivity, soft modes and gap, as a capacitor's dielectric", "series": ["rutile TiO₂ with n times 2 N for O and 1 O vacancy, in the lowest arrangement found, stress-free: the share changes"], "method": "Plane-wave PAW DFT in VASP 6.6.1 (a patched build, r10), at 0 K and without spin, in a neutral periodic cell, Ti₁₆O₂₉N₂. It has a cutoff of 600 eV, mostly the GW potentials, a correction for Pulay stress, and 8 k-points, moved a quarter of a step off Γ. The learned potential PET-MAD relaxed all 141 distinct arrangements of the added and missing atoms. It then searched for distortions from 222 shaken starts, and PBEsol relaxed its lowest 6 minima and went on from the lowest. The arrangements had two searches, of which the second and longer favoured symmetric ones, and replaced the first only if PBEsol put it 3 meV per formula unit lower. Each functional relaxed the atoms and the lattice itself, and went on downhill wherever a vibration at Γ was unstable, alone or with a strain, whose stiffness was taken from the learned potential. So only distortions with this cell's period were tried. Force constants are by central differences: along all 138 directions in PBEsol, and along the soft and polar ones (20 in r²SCAN+rVV10 and 20 in the LDA) in the others, with PBEsol's between the rest. Optical permittivities and Born charges are by perturbation theory, which VASP doesn't have for meta-GGAs. So each permittivity that is labelled r²SCAN+rVV10 has that functional's structure and forces, but PBEsol's optical part and Born charges on that structure. For fields of 1 MV/cm, the atoms are relaxed at fixed strain under the field's forces on their zero-field Born charges, with the symmetry that the field leaves. Gaps are on a finer mesh through Γ. A hybrid's is for the r²SCAN+rVV10 structure, as PBEsol's gap there plus the hybrid's change from it on a coarse mesh. The dielectric-dependent hybrid is PBE0 with its share of exact exchange set to 1 over PBEsol's mean optical permittivity there.", "definitions": "Permittivities are relative and at fixed strain, for one domain with classical ions at 0 K, and have no part from moving walls, hopping defects or carriers. a, b and c are the conventional axes of the ideal rutile structure, as this cell deforms them. Where it shears them, values along a, b and c are along the three perpendicular directions that lie nearest to them. A mean is a third of the trace. A numerical range is for every force constant being 0.1 eV/Å² stiffer or softer, and a permittivity is given as over a value where a direction that carries a dipole is too flat to resolve. The permittivity between two fields is the change in electric displacement over the change in field, each applied to the relaxed cell. An axis's soft mode is the lowest transverse vibration that gives at least a tenth of the ions' permittivity along it, or else the one that gives most. Where several give about a tenth, a slight change in the forces can change which that is. A negative frequency is an imaginary one. A polar distortion is one that allows a polarisation which the ions on their ideal sites wouldn't, and may be only a dopant's off-centring. Shifts are from the nearest ideal sites, less the anions' mean shift. Their polarisation has no part from the electrons, and includes that of the atoms that move around a dopant or vacancy, which isn't ferroelectricity. Space groups hold within 0.012 Å, and coordinations are Hoppe's effective ones. A cell's framework is the bonds of the cations on Ti's sites, up to 1.3 times each one's mean length. The cell counts as its phase while it keeps most of the ideal framework's bonds, gains few others, and keeps roughly its shape, so it may be tilted, distorted, or rebuilt around a dopant.", "known_errors": ["Against measurements, where the first method is judged by marks that were set beforehand. In these checks alone, a cell with any polar distortion counts as having a 1/ε of 0, since none of the measured crystals is ferroelectric.", "1/ε of rutile, anatase, SnO₂ and GeO₂ at room temperature, in r²SCAN+rVV10, PBEsol and the LDA: 7 values are off by a mean 27%, 31% and 21%, or with signs −23%, −31% and −19% (mark 20%). That misses.", "1/ε of rutile, titanates and BaZrO₃ under 50 K, in r²SCAN+rVV10, PBEsol and the LDA: 6 values are off by a mean 32%, 49% and 31%, or with signs −27%, −49% and −2.7% (mark 20%). That misses.", "1/ε between undoped oxides or their axes, in r²SCAN+rVV10, PBEsol and the LDA: 20 changes are off by 23%, 24% and 26% of their mean size (mark 50%); the sign is right in 20, 20 and 20 of 20 (mark 80%). That passes. Scored again afterwards, with each polar cell's own permittivity: 20 changes are off by 24%, 26% and 26% of their mean size; the sign is right in 20, 19 and 20 of 20.", "1/ε with doping or alloying, in rutile, perovskites and MgO, where Al in rutile has only a sign, in r²SCAN+rVV10, PBEsol and the LDA: 7 changes are off by 132%, 122% and 136% of their mean size (mark 50%); the sign is right in 8, 5 and 7 of 10 (mark 80%). That misses. Scored again afterwards, with each polar cell's own permittivity: 7 changes are off by 62%, 72% and 63% of their mean size; the sign is right in 8, 6 and 7 of 10.", "SrTiO₃'s permittivity between ±1 MV/cm at room temperature, from a fit that is probably extrapolated, and which of two directions in rutile a field lowers more, in r²SCAN+rVV10, PBEsol and the LDA: 1 value is off by 39%, 54% and 17%, or with signs 39%, 54% and 17% (mark 30%); the sign is right in 1, 1 and 1 of 1 (mark 100%). That misses.", "Undoped oxides' soft modes at room temperature, in r²SCAN+rVV10, PBEsol and the LDA: 11 values are off by a mean 17%, 27% and 15%, or with signs −14%, −27% and −9% (mark 15%). That misses.", "Undoped oxides' lattice constants at room temperature, in r²SCAN+rVV10, PBEsol and the LDA: 12 values are off by a mean 0.2%, 0.3% and 1.2%, or with signs −0.2%, −0.3% and −1.2% (mark 0.5%). That passes.", "Undoped oxides' optical permittivity, which for the first method is PBEsol's on its structure, in r²SCAN+rVV10, PBEsol and the LDA: 7 values are off by a mean 15%, 16% and 15%, or with signs 15%, 16% and 15% (mark 10%). That misses.", "Undoped oxides' gaps, mostly optical ones, in HSE06, the dielectric-dependent hybrid, r²SCAN+rVV10, PBEsol and the LDA: 18 values are off by a mean 8%, 6%, 29%, 42% and 40%, or with signs −2.6%, 3.0%, −29%, −42% and −40% (mark 10%); 11 changes are off by 38%, 20%, 38%, 48% and 43% of their mean size (mark 50%); the sign is right in 10, 11, 10, 9 and 10 of 11 (mark 80%). That passes.", "Undoped rutile TiO₂ is much too soft here. Its permittivity in r²SCAN+rVV10 is about 270 along a and 440 along c, against a measured 90 and 167 at room temperature, and 115 and 251 at 4 K (Samara and Peercy). So it probably turns polar too readily with strain or dopants. In PBEsol even the stress-free crystal distorts, by its vibration at (½, ½, ¼), which the real one doesn't.", "A ferroelectric cell's permittivity is that of one frozen domain. So a dopant or strain that makes it more polar can lower it here, and yet raise it at room temperature, by bringing the Curie point nearer. No such permittivity has a check against measurements.", "A finer k-mesh moved a soft mode's force constant by up to 0.1 eV/Å² in rutile, anatase and SrTiO₃, which is about 3% of a permittivity of 100, and 30% of one of 1,000. Equivalent axes can differ by as much. Four cases were repeated whole on finer meshes, which moved their gaps by under 1%.", "In the first 63 repeats in Quantum ESPRESSO, with other potentials, PBEsol's 1/ε differed by a median 3%. Soft crystals differed more: KTaO₃'s permittivity was about 330 here and 2,500 there, and BaO's 109 and 75.", "A doped cell is one arrangement, and not an average over them. So the arrangement, and the cell's shape, can decide the sign of a change, and of a trend with the share.", "The learned potential slightly favours polar forms. Of the first 135 cells that were searched again from another seed, two ended lower, by 1 and 4 meV per formula unit. "], "doubts": ["Some of these results are doubtful; see the notes after them."], "static_permittivity_along_a_b_c": {"r²SCAN+rVV10": [129, 129, 421], "PBEsol": [130, 130, 417], "LDA": [156, 156, 361]}, "mean_static_permittivity": {"r²SCAN+rVV10": 226, "PBEsol": 226, "LDA": 225}, "principal_static_permittivities": {"r²SCAN+rVV10": [118, 128, 432], "PBEsol": [87.3, 139, 451], "LDA": [110, 194, 369]}, "optical_permittivity_along_a_b_c": {"PBEsol on the r²SCAN+rVV10 structure": [7.13, 7.13, 8.6], "PBEsol": [7.02, 7.02, 8.49], "LDA": [7.24, 7.24, 8.67]}, "along c (the most polarisable axis in PBEsol)": {"static_permittivity's_numerical_range": {"r²SCAN+rVV10": [360, 520], "PBEsol": [358, 510], "LDA": [320, 419]}, "permittivity_between_fields_of_±1_MV_per_cm": {"r²SCAN+rVV10": 263, "PBEsol": 328, "LDA": 238}, "polarisation_gained_in_each_field_uC_per_cm2": {"r²SCAN+rVV10": [18.57, 27.76], "PBEsol": [18.04, 39.86], "LDA": [16.99, 25.03]}, "energy_stored_in_each_field_J_per_cm3": {"r²SCAN+rVV10": [7.43, 10.75], "PBEsol": [7.1, 13.83], "LDA": [7.06, 9.98]}}, "soft_mode_along_a_b_c_per_cm": {"r²SCAN+rVV10": [157, 157, 51], "PBEsol": [55, 55, 55], "LDA": [57, 57, 57]}, "its_share_of_the_ions'_permittivity": {"r²SCAN+rVV10": [0.16, 0.16, 0.54], "PBEsol": [0.19, 0.19, 0.57], "LDA": [0.2, 0.2, 0.41]}, "the_cell's_lowest_and_highest_optical_vibration_per_cm": {"PBEsol": [54, 933]}, "gap_eV": {"r²SCAN+rVV10": 2.14, "PBEsol": 1.84, "LDA": 1.74, "HSE06": 3.21, "dielectric-dependent hybrid": 2.92}, "dielectric-dependent_hybrid's_share_of_exact_exchange": 0.131, "space_group": {"r²SCAN+rVV10": "Cm, whose arrangement is itself polar", "PBEsol": "Cm, whose arrangement is itself polar", "LDA": "Cm, whose arrangement is itself polar"}, "a_b_c_A": {"r²SCAN+rVV10": [4.596, 4.596, 2.968], "PBEsol": [4.605, 4.605, 2.958], "LDA": [4.559, 4.559, 2.937]}, "angles_deg": {"r²SCAN+rVV10": [89.9, 90.1, 90.9], "PBEsol": [89.9, 90.1, 91.0], "LDA": [89.9, 90.1, 90.8]}, "volume_per_formula_unit_A3": {"r²SCAN+rVV10": 31.34, "PBEsol": 31.35, "LDA": 30.52}, "mean_polar_shift_of_Ti_along_a_b_c_A": {"r²SCAN+rVV10": [-0.029, 0.029, 0.022], "PBEsol": [-0.033, 0.033, 0.04], "LDA": [-0.019, 0.019, 0.021]}, "polarisation_of_the_ions'_shifts_by_formal_charges_uC_per_cm2": {"r²SCAN+rVV10": 9.8, "PBEsol": 12.8, "LDA": 7.3}, "what_explains_them_in_r²SCAN+rVV10": {"by_element": {"Ti": {"mean_bond_A": 1.947, "shortest_bond_A": 1.743, "coordination": 5.7, "largest_shift_A": 0.36, "mean_PBEsol_born_charge_along_a_b_c_e": [5.82, 5.82, 7.17]}, "O": {"largest_shift_A": 0.13, "mean_PBEsol_born_charge_along_a_b_c_e": [-2.99, -2.99, -3.67]}, "N": {"largest_shift_A": 0.12, "mean_PBEsol_born_charge_along_a_b_c_e": [-3.12, -3.12, -4.19]}}, "framework's_bonds": {"ideal": 93, "lost": 0, "new": 0}, "cations_on_the_sites_beside_each_anion_vacancy": ["Ti Ti Ti"], "valence_edge": {"over_the_mean_potential_at_the_oxygen_cores_eV": 122.97, "elements'_shares": {"O": 0.7, "N": 0.21, "Ti": 0.09}}, "conduction_edge": {"over_the_mean_potential_at_the_oxygen_cores_eV": 125.11, "elements'_shares": {"Ti": 0.95, "O": 0.05}}}, "changes": {"from": "rutile TiO₂, stress-free", "1000 over the mean static permittivity": {"r²SCAN+rVV10": 1.3, "PBEsol": 2.3, "LDA": 0.4, "methods_agree_on_the_sign": "yes"}, "the permittivity between fields of ±1 MV/cm along the most polarisable axis": {"r²SCAN+rVV10": -41.0, "PBEsol": -87.0, "LDA": -34.0, "methods_agree_on_the_sign": "yes"}, "the gap, in eV": {"r²SCAN+rVV10": -0.07, "PBEsol": -0.03, "LDA": -0.1, "HSE06": -0.19, "dielectric-dependent hybrid": -0.08, "methods_agree_on_the_sign": "yes"}}, "r²SCAN+rVV10_structure": {"cell_A": [[4.556, 4.564, 5.936], [4.564, 4.556, -5.936], [-4.626, 4.626, -5.93]], "fractional_positions": {"Ti": "0.1000 0.4000 0.9525; 0.0050 0.9974 0.0052; 0.3762 0.1238 0.0082; 0.1291 0.8728 0.5044; 0.9995 0.5005 0.5034; 0.3776 0.6201 0.5048; 0.2528 0.2472 0.5373; 0.6272 0.3709 0.5044; 0.5384 0.9616 0.5398; 0.8799 0.1224 0.5048; 0.2546 0.7482 0.0030; 0.6223 0.8777 0.9900; 0.5026 0.4950 0.0052; 0.8918 0.6082 0.0262; 0.7518 0.2454 0.0030; 0.7444 0.7556 0.4743", "O": "0.0964 0.1029 0.4908; 0.4682 0.0318 0.6849; 0.0321 0.4679 0.3095; 0.1050 0.5894 0.0114; 0.1547 0.1502 0.0140; 0.3498 0.3453 0.0140; 0.5975 0.0975 0.0012; 0.0256 0.9767 0.7995; 0.2728 0.7252 0.7999; 0.1489 0.6603 0.4905; 0.3471 0.8543 0.4958; 0.5233 0.4744 0.7995; 0.2189 0.7803 0.1901; 0.3971 0.4036 0.4908; 0.5899 0.6026 0.4903; 0.7748 0.2272 0.7999; 0.4721 0.5325 0.1902; 0.6457 0.1529 0.4958; 0.8397 0.3511 0.4905; 0.7197 0.2811 0.1901; 0.9675 0.0279 0.1902; 0.7360 0.7640 0.7057; 0.5256 0.9744 0.3128; 0.4025 0.9025 0.0012; 0.7712 0.7288 0.2904; 0.6513 0.6544 0.9954; 0.8456 0.8487 0.9954; 0.9106 0.3950 0.0114; 0.8974 0.9101 0.4903", "N": "0.2208 0.2792 0.7061; 0.9615 0.5385 0.6810"}}, "notes_on_the_results": {"doubts": ["In PBEsol a field of 1 MV/cm seems to switch the cell to another polarisation or form, which may even lie slightly lower, so the permittivity between the fields includes that jump, and may not be reversible.", "In r²SCAN+rVV10, PBEsol and the LDA the cell is polar, so its permittivity may be a frozen ferroelectric's, and far from that at room temperature."]}, "run_times": ["a search with the learned potential PET-MAD, 3 runs (47 atoms): 253 to 626 s each on 16 vCPUs (AMD EPYC).", "a search with the learned potential PET-MAD, 3 runs (47 atoms): 329 to 622 s each on 32 vCPUs (AMD EPYC, Intel Xeon).", "PBEsol relaxation in VASP, 18 runs (47 atoms): 120 to 1,326 s each on 32 vCPUs (AMD EPYC, Intel Xeon).", "PBEsol forces on displaced atoms in VASP, 24 runs (47 atoms): 1,153 to 5,239 s each on 32 vCPUs (AMD EPYC, Intel Xeon).", "r²SCAN+rVV10 relaxation in VASP, 5 runs (47 atoms): 624 to 1,812 s each on 32 vCPUs (AMD EPYC).", "PBEsol permittivity and Born charges by perturbation theory in VASP, 3 runs (47 atoms): 1,868 to 3,174 s each on 32 vCPUs (AMD EPYC).", "r²SCAN+rVV10 forces on displaced atoms in VASP, 13 runs (47 atoms): 769 to 1,720 s each on 32 vCPUs (AMD EPYC, Intel Xeon).", "LDA relaxation in VASP, 3 runs (47 atoms): 186 to 1,156 s each on 32 vCPUs (AMD EPYC).", "LDA forces on displaced atoms in VASP, 7 runs (47 atoms): 161 to 2,324 s each on 32 vCPUs (AMD EPYC, Intel Xeon).", "r²SCAN+rVV10 relaxation under constant forces in VASP, 7 runs (47 atoms): 1,145 to 3,125 s each on 32 vCPUs (AMD EPYC, Intel Xeon).", "r²SCAN+rVV10 levels on a fine mesh in VASP (47 atoms): 1,439 s on 32 vCPUs (AMD EPYC).", "PBEsol relaxation under constant forces in VASP, 3 runs (47 atoms): 814 to 1,290 s each on 32 vCPUs (AMD EPYC, Intel Xeon).", "PBEsol levels on a fine mesh in VASP, 4 runs (47 atoms): 693 to 1,078 s each on 32 vCPUs (AMD EPYC, Intel Xeon).", "LDA permittivity and Born charges by perturbation theory in VASP (47 atoms): 2,989 s on 32 vCPUs (AMD EPYC).", "LDA relaxation under constant forces in VASP, 3 runs (47 atoms): 501 to 1,289 s each on 32 vCPUs (AMD EPYC).", "LDA levels on a fine mesh in VASP (47 atoms): 575 s on 32 vCPUs (Intel Xeon).", "HSE06 single point in VASP, 3 runs (47 atoms): 1,174 to 2,012 s each on 32 vCPUs (AMD EPYC, Intel Xeon).", "dielectric-dependent hybrid single point in VASP (47 atoms): 2,417 s on 32 vCPUs (AMD EPYC)."]}